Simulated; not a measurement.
{"formula": "CaGa3(BO3)4", "space_group": "R32", "property": "relaxed structure and formation energy", "method": {"name": "r²SCAN", "program": "dft", "known_error": "On oxides and halides in our tests, it missed measured formation enthalpies by 0.07 eV per atom and volumes by 1% on average. Its competing phases and elements may have used any of our builds. Put on one zero, their energies agreed within 0.13 meV per atom in nine of ten, but about one magnetic run in fifty ended in another state."}, "notes": ["A learned potential took the relaxation's first steps, and DFT finished it. No distortion of lower symmetry was looked for, except any that an order of spins or orbitals brings, so the crystal may be unstable against one.", "The hull is built from a list of measured and predicted phases of these elements, in the same method. Most of those were relaxed by a learned potential and then loosely by DFT, which in a few left the potential's cell as it was.", "The states at the Fermi level are averaged over about 0.1 eV.", "A label such as B1 counts that element's sites, in the structure's order.", "Our list of phases has no other structure of this formula, so none was compared.", "Without a U, r²SCAN can turn an insulating oxide or halide with moments into a metal.", "r²SCAN can give a metal moments that are too large, or that the real one lacks, and can choose the wrong order."], "caution": "Some of these results are doubtful; see the notes after them.", "structure": {"cell": {"a": 9.446, "c": 7.543}, "sites": [["Ca", "3a", 0, 0, 0], ["Ga", "9d", 0.5528, 0, 0], ["B", "3b", 0, 0, 0.5], ["B", "9e", 0.4439, 0, 0.5], ["O", "9e", 0.5904, 0, 0.5], ["O", "9e", 0.8548, 0, 0.5], ["O", "18f", 0.0292, 0.2162, 0.1884]], "relaxed_in": "r²SCAN", "before_relaxation": {"source": "a calculated one from the Alexandria database", "space_group": "R32", "cell": {"a": 9.544, "c": 7.666}, "sites": [["Ca", "3a", 0, 0, 0], ["Ga", "9d", 0.5515, 0, 0], ["B", "3b", 0, 0, 0.5], ["B", "9e", 0.4446, 0, 0.5], ["O", "9e", 0.5908, 0, 0.5], ["O", "9e", 0.8552, 0, 0.5], ["O", "18f", 0.0277, 0.2149, 0.1884]]}}, "values": {"formation_energy_eV_per_atom": -2.403, "energy_above_hull_meV_per_atom": 62, "cohesive_energy_eV_per_atom": 5.88, "band_gap_eV": 0.0, "states_at_fermi_level_per_eV_per_atom": 0.2, "unenhanced_sommerfeld_coefficient_mJ_per_K2_per_mol_of_atoms": 0.48, "density_g_per_cm3": 4.14, "volume_Å3_per_atom": 9.71, "magnetic_order": "ferromagnetic", "kind_of_order_is_decided_in_this_method": false, "net_moment_μB_per_formula_unit": 1.0, "dimensions_of_bonding": 3, "is_polar": false, "nearest_neighbours_Å": {"B–O": 1.36, "Ga–O": 1.91, "Ca–O": 2.39}, "neighbours": {"Ca": "6 O at 2.39 Å [distorted CaO₆ trigonal prism; 6 more O at 3.12 Å]", "Ga": "6 O (2 at 1.91, 2 at 2.00 and 2 at 2.01 Å) [GaO₆ octahedron, angles 77 to 99°]", "B1 and B2": "3 O at 1.36 to 1.38 Å", "O1 and O2": "1 B at 1.37 to 1.38 Å and 2 Ga at 2.00 to 2.01 Å", "O3": "1 B at 1.36 Å, 1 Ga at 1.91 Å (B–O–Ga 134°) and 1 Ca at 2.39 Å"}, "shortest_distances_of_other_pairs_Å": {"Ga–Ga": 3.13, "Ca–Ga": 3.74}, "lowest_mixture_of_other_formulas": [{"formula": "Ca2B6O11", "space_group": "P2_1/c", "share_of_atoms": 0.475, "formation_energy_eV_per_atom": -2.857, "structure_is_from": "the Materials Project"}, {"formula": "Ga2O3", "space_group": "C2/m", "share_of_atoms": 0.25, "formation_energy_eV_per_atom": -2.087, "structure_is_from": "the Materials Project"}, {"formula": "GaBO3", "space_group": "R-3c", "share_of_atoms": 0.25, "formation_energy_eV_per_atom": -2.343, "structure_is_from": "the Materials Project"}, {"formula": "O2", "space_group": "C2/m", "share_of_atoms": 0.025, "formation_energy_eV_per_atom": -0.028, "structure_is_from": "the Materials Project"}], "energy_above_that_mixture_meV_per_atom": 62}, "notes_on_the_results": {"notes": ["Through its 6 O, Ca shares corners with 6 Ga and 6 B. Through its 6 O, Ga shares edges with 2 Ga, and corners with 2 Ca and 6 B. Through its 3 O, B1 shares corners with 6 Ga. Through its 3 O, B2 shares corners with 2 Ca and 4 Ga.", "The formation energy is relative to fcc Ca, α-Ga, α-rhombohedral B and O₂ molecules.", "The magnetic order is undecided, since a rougher run with opposed spins, which are slight within the atomic spheres, ended near or below parallel spins and wasn't followed up.", "Its Fermi level lies about 0.2 eV below a gap of about 5.4 eV, with 1 hole between them for every 20 atoms. A functional without exact exchange, or a high symmetry, can spread out a carrier that the real crystal traps."]}, "run_times": {"relaxation_and_ground_state": ["The learned potential PET-MAD, first guess at the structure, which DFT may not use (20 atoms): 13 s on 4 vCPUs (AMD EPYC).", "r²SCAN single point, 5 runs (20 atoms): from 11 s (100 k-points, light settings) to 20 s (100 k-points, spin-polarised, light settings) on 4 vCPUs (AMD EPYC), summing to 79 s.", "r²SCAN single point, 7 runs: from 10 s (40 atoms, 50 k-points, spin-polarised, light settings) to 19 s (20 atoms, 8×8×8 k-mesh, spin-polarised) on 16 vCPUs (AMD EPYC), summing to 90 s.", "r²SCAN relaxation, 2 runs (20 atoms, 6×6×6 k-mesh): 11 s (4 steps) and 22 s (spin-polarised, 6 steps) on 16 vCPUs (AMD EPYC).", "r²SCAN single point with band energies, 3 runs (20 atoms, 8×8×8 k-mesh, spin-polarised): from 23 s (bands at 32 k-points) to 49 s (bands at 164 k-points) on 16 vCPUs (AMD EPYC), summing to 98 s.", "Together these used 65 vCPU-minutes."]}}